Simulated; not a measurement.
{"formula": "BaPd2As2", "space_group": "I4/mmm", "property": "sound speeds, the Debye temperature, and rough estimates of the thermal conductivity", "method": {"name": "Christoffel's equation for sound, starting from the crystal as relaxed in SCAN", "program": "VASP 6.6.1", "in_general": "The elastic constants, from strained cells in the ground state's own method, give the speeds and the Debye temperature. Cahill's model gives the conductivity of a glass, and Slack's formula a rough one for the crystal, with no scattering calculated and the anharmonicity guessed from Poisson's ratio. In our test on 51 measured crystals, with r²SCAN's elastic constants, Slack's was typically off by a factor of 2.6, either way. The ground state's own program gives the stresses. Our own scripts fit the elastic constants to them, and apply the published formulas."}, "values": {"longitudinal_sound_speed_of_a_polycrystal_in_km/s": null, "shear_sound_speed_of_a_polycrystal_in_km/s": null, "Debye_mean_of_the_sound_speeds_in_km/s": null, "highest_sound_speed_in_any_direction_in_km/s": null, "lowest_sound_speed_in_any_direction_in_km/s": null, "acoustic_impedance_of_a_polycrystal_in_MRayl": null, "Debye_temperature_from_the_elastic_constants_in_K": null, "least_lattice_thermal_conductivity_at_300_K_by_Cahill's_model_in_W/(m_K)": null, "lattice_thermal_conductivity_at_300_K_by_Slack's_formula_in_W/(m_K)": null}, "structure": {"cell": {"a": 4.405, "c": 11.376}, "sites": [["Ba", "2a", 0, 0, 0], ["Pd", "4d", 0, 0.5, 0.25], ["As", "4e", 0, 0, 0.3549]], "relaxed_in": "SCAN", "starting_structure": "a calculated one from the Materials Project"}, "notes_on_the_results": {"notes": ["Sound, from the elastic constants by VASP's SCAN: not settled. Two cells with opposite strains lie on average 2.11 meV per atom lower than they would if their stress were linear in the strain, so the stresses give no reliable elastic constants. That happens where a strain of that size tips the atoms towards another arrangement."]}, "run_times": {"this_calculation": ["The learned potential PET-OMat, finite-difference Hessian to precondition DFT's relaxation, 5 runs (5 atoms): 9 to 12 s each on 4 vCPUs, summing to 51 s.", "VASP, SCAN relaxation in a fixed cell for the elastic constants, 4 runs (5 atoms, 15×15×15 k-mesh): from 13 min (3 steps) to 4.8 h (18 steps) on 32 vCPUs, summing to 7.7 h.", "VASP, SCAN relaxation in a fixed cell for the elastic constants (5 atoms, 15×15×15 k-mesh, 3 steps): 16 min on 16 vCPUs (AMD EPYC).", "VASP, SCAN single point for the elastic constants (5 atoms, 15×15×15 k-mesh): 3.6 min on 16 vCPUs (AMD EPYC).", "Together these used 251 vCPU-hours."]}}